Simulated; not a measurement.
{"formula": "MgCd3Se4", "space_group": "P-43m", "property": "Raman spectrum", "method": {"name": "harmonic modes at Γ, from force constants by displacements in r²SCAN+rVV10, and Born charges and Raman tensors by perturbation theory in r²SCAN, with Placzek's formula for a powder's areas at 532 nm and 300 K, off resonance", "program": "The DFT code, with our own scripts for the modes, their symmetries and their areas", "known_error": "In our tests on 40 insulators, half of 110 measured Raman lines were met within 1.4%, and nine in ten within 7%; the line of largest area was the one that is measured strongest in 8 of 10 crystals (whose spectra we took from memory), and no efficiency was set against a measured one."}, "notes": ["Strongest means of largest area. Widths aren't calculated, and a narrow line may stand taller.", "Only a few kinds of bond are examined in naming a mode's motion, so it may also stretch others.", "The remaining notes are on the crystal's structure and ground state.", "The gap in r²SCAN+rVV10 is typically 20 to 30% too narrow, by our tests."], "caution": "Some of these results are doubtful; see the notes after them.", "values": {"lines_allowed_by_symmetry": 6, "strongest_line_cm-1": 55, "strongest_line_percent_of_area": 87, "strongest_line_efficiency_1e-9_per_cm_per_sr": 510, "total_efficiency_1e-9_per_cm_per_sr": 580, "lines": [{"frequency_cm-1": 55, "symmetry": "T2", "area_percent_of_strongest": 100, "kinetic_energy_and_motion": "Cd 47%, Se 43%"}, {"frequency_cm-1": 157, "symmetry": "T2", "area_percent_of_strongest": 12, "kinetic_energy_and_motion": "Cd 69%, Se 28%; stretches Cd–Se"}, {"frequency_cm-1": 173, "symmetry": "T2", "area_percent_of_strongest": "<1", "kinetic_energy_and_motion": "Se 66%, Cd 33%; stretches Cd–Se"}, {"frequency_cm-1": 173, "symmetry": "A1", "area_percent_of_strongest": 1, "kinetic_energy_and_motion": "Se 100%"}, {"frequency_cm-1": 176, "symmetry": "E", "area_percent_of_strongest": 1, "kinetic_energy_and_motion": "Se 100%; stretches Cd–Se"}, {"frequency_cm-1": 282, "symmetry": "T2", "area_percent_of_strongest": "<1", "kinetic_energy_and_motion": "Mg 83%, Se 17%; stretches Mg–Se"}], "optical_modes_by_where_symmetry_allows_them": {"Raman": "A1 + E", "Raman and infrared": "4T2", "neither Raman nor infrared": "2T1"}, "mean_electronic_permittivity": 5.74}, "structure": {"cell": {"a": 6.057}, "sites": [["Mg", "1a", 0, 0, 0], ["Cd", "3c", 0, 0.5, 0.5], ["Se", "4e", 0.2446, 0.2446, 0.2446]], "relaxed_in": "r²SCAN+rVV10", "starting_structure": "a calculated one from the Open Quantum Materials Database"}, "ground_state": {"method": "r²SCAN+rVV10", "program": "dft", "energy_above_hull_meV_per_atom": 8, "magnetic_order": "none"}, "notes_on_the_results": {"notes": ["With a least direct gap of only 1.55 eV in r²SCAN+rVV10, the Raman strengths are rough, and in our test a gap of 1.2 eV gave ZnO the wrong strongest line. They grow fast as a gap narrows, so any error in the gap shows in them, and a laser of 2.33 eV that is near the real gap, or above it, gives other strengths, by resonance.", "Polar modes are given at their transverse frequencies, with only the Raman area that is scattered within about 15 cm⁻¹ of those. Their longitudinal and oblique waves scatter at other frequencies, up to 299 cm⁻¹, and are left out of the lines, the total and the shares.", "A separate calculation of its harmonic spectrum, by frozen waves, found no imaginary mode at its own wavevectors."]}, "run_times": {"this_property": ["r²SCAN+rVV10 finite-difference Γ-point phonons with their ground state (8 atoms, 5×5×5 k-mesh): 34 s on 16 vCPUs (AMD EPYC).", "r²SCAN DFPT permittivity and Born charges with their ground state (8 atoms, 5×5×5 k-mesh, further k-points of its own for the field's response): 21 s on 16 vCPUs (AMD EPYC).", "r²SCAN DFPT Raman tensors and χ⁽²⁾ with their ground state (8 atoms, 4×4×4 k-mesh, 7×7×7 k-mesh for the density and further k-points of its own for the field's response): 1.7 min on 16 vCPUs (AMD EPYC).", "Together these used 42 vCPU-minutes."]}}